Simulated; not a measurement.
{"formula": "CoRu2Al3", "space_group": "P4/mmm", "property": "orbital make-up of the electronic states", "method": {"name": "r²SCAN, with Löwdin's projections of the states", "program": "our DFT code", "known_error": "In our tests on 61 crystals, our DFT code and VASP agreed within 0.05 eV on a centre and 1 point on a share nine times in ten, but another choice of orbitals often changes a share by 10 to 60% of itself, and typically moves a centre by 0.1 eV, or by 0.3 for an early metal's d and 0.7 for a metal's p."}, "notes": ["Our DFT code projects the states on free atoms' orbitals, made orthogonal by Löwdin's method, and our own script averages over energy, so counts and shares are approximate.", "A shell's centre is the mean energy of the middle 80% of its filled states, over all its element's atoms, and its marks are the means around their 10% and 90% points. Its count includes its share of the bonds, so a formally empty shell has one too.", "Energies are from the Fermi level, and states are counted down to −12 eV, or −17 for Al 3p. A shell may have gaps between its marks, so its centre is a mean and needn't be a level. Weight in a distant band can pull a mark far out, and the centre too.", "Densities of states are of both spins, and are converged to about 5%, except beside narrow peaks and in dips. Those at the Fermi level are averaged over about 0.1 eV, so beside a steep edge they take in its tail.", "The rest of the states lies in shells that aren't named, such as most elements' outer s, or in no orbital, as between the atoms. Most metals' empty p shells aren't projected on, so their neighbours' counts and shares take in part of that weight.", "The remaining notes are on the crystal's structure and ground state.", "r²SCAN puts the magnetic metals Cr, Fe and Co too low in energy beside many of their compounds, so one that has been made can seem unstable, most of all where that element is among its competing phases.", "r²SCAN can give a metal moments that are too large, or that the real one lacks, and can choose the wrong order."], "caution": "The crystal's structure or ground state is in some doubt; see the notes after the results.", "values": {"filled_shells": {"Co 3d": {"electrons_per_atom": 8.0, "centre_eV": -1.63, "lower_mark_eV": -3.5, "upper_mark_eV": -0.6}, "Ru 4d": {"electrons_per_atom": 7.6, "centre_eV": -2.16, "lower_mark_eV": -4.9, "upper_mark_eV": -0.4}, "Al 3p": {"electrons_per_atom": 2.1, "centre_eV": -3.82, "lower_mark_eV": -7.4, "upper_mark_eV": -1.1}}, "states_at_the_fermi_level_per_eV_per_atom": 0.63, "mean_states_per_eV_per_atom_in_ranges_from_the_fermi_level": {"−1.5 to 0 eV": 1.31, "−0.3 to 0 eV": 0.8, "0 to 0.3 eV": 0.45, "0 to 1.5 eV": 0.29}, "shares_at_the_fermi_level_percent": {"Ru 4d": 67, "Co 3d": 17, "Al 3p": 11, "the rest": 5}, "states_at_the_fermi_level_per_eV_per_atom_of_its_element": {"Co 3d": 0.65, "Ru 4d": 1.26, "Al 3p": 0.14}}, "structure": {"cell": {"a": 2.945, "c": 8.796}, "sites": [["Co", "1a", 0, 0, 0], ["Ru", "2g", 0, 0, 0.327], ["Al", "1d", 0.5, 0.5, 0.5], ["Al", "2h", 0.5, 0.5, 0.1594]], "relaxed_in": "r²SCAN", "starting_structure": "a calculated one from the Alexandria database"}, "ground_state": {"method": "r²SCAN", "program": "our DFT code", "energy_above_hull_meV_per_atom": 22, "magnetic_order": "antiferromagnetic"}, "notes_on_the_results": {"notes": ["Within 1.5 eV of the Fermi level the density of states, per eV and atom and averaged over about 0.1 eV, is highest (1.69) at −0.90 eV. It stays above half of that from −2.03 to −0.23 eV, which reaches beyond those 1.5 eV. Within 1.5 eV of the Fermi level it is lowest (0.22) at +0.90 eV.", "The remaining notes are on the crystal's structure and ground state.", "Another structure of this formula, one built by analogy with a form of NiRu₂Al₃, in space group Cmmm, lies 8 meV per atom below the crystal.", "In its magnetic order, a distortion strains the crystal by up to 0.4%, which is averaged out in the structure that is given."]}, "run_times": {"this_property": ["Our DFT code, r²SCAN single point with density of states (12 atoms, 588 k-points, 3,168-point k-mesh for the density of states, spin-polarised): 94 s on 16 vCPUs (AMD EPYC)."]}}